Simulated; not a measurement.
{"material": "amorphous Ge₄₁S₅₉", "nominal_atomic_percent": {"Ge": 41.0, "S": 59.0}, "how_its_cells_were_made": "A learned potential (a NEP) cooled 6 melts of about 100 atoms (starting temperature 1200 K) at 0.7 K/ps, under 0.3 GPa, and another, PET-MAD, annealed them. VASP, in r²SCAN+rVV10 without spin, then relaxed each glass's atoms and volume at 0 K. The melts were cooled under a load, which was chosen to bring six trial glasses near their measured densities. So fast a quench leaves more disorder than a real glass has, and the composition may really crystallise or unmix.", "cell": "Number 5 of 6. One cell's values scatter about the glass's.", "atoms_in_the_cell": {"Ge": 41, "S": 59}, "structure": {"method": "A learned potential's quench, last relaxed in r²SCAN+rVV10 by our DFT code.", "cubic_cell_side_angstrom": 13.664, "positions_angstrom": {"Ge": [[3.51, 6.25, 7.39], [6.15, 2.36, 1.18], [6.41, 4.51, 10.12], [8.76, 9.63, 0.68], [3.47, 1.12, 7.94], [1.9, 1.23, 2.4], [3.51, 2.97, 10.83], [6.64, 4.72, 3.56], [12.44, 7.28, 11.36], [2.43, 9.76, 6.19], [8.89, 13.01, 7.99], [1.13, 6.41, 13.65], [12.42, 12.3, 10.14], [4.87, 9.97, 9.1], [11.64, 7.62, 1.02], [13.29, 5.01, 2.83], [8.91, 3.94, 6.68], [9.84, 1.77, 7.55], [6.14, 7.58, 0.89], [12.32, 11.31, 1.41], [12.8, 11.03, 6.65], [1.79, 13.06, 5.42], [9.51, 7.24, 8.86], [11.94, 3.08, 5.26], [0.62, 1.67, 12.04], [1.87, 9.41, 12.34], [6.99, 7.88, 11.1], [8.89, 2.28, 3.39], [3.13, 7.85, 3.05], [1.03, 5.05, 6.17], [8.15, 12.79, 1.73], [6.44, 1.3, 9.7], [2.01, 12.87, 0.03], [9.68, 10.45, 7.34], [7.67, 5.65, 8.12], [5.94, 8.95, 6.81], [4.0, 5.36, 2.51], [1.9, 11.74, 9.7], [8.68, 8.04, 5.05], [10.16, 1.32, 10.57], [10.31, 13.25, 13.35]], "S": [[7.03, 0.67, 2.89], [3.38, 11.48, 5.21], [0.29, 0.56, 0.63], [3.6, 13.49, 1.37], [3.43, 10.6, 11.28], [8.24, 7.46, 1.52], [11.56, 11.52, 12.74], [13.52, 3.26, 6.78], [3.73, 8.1, 5.39], [10.87, 9.34, 2.19], [10.47, 4.78, 5.27], [10.97, 1.57, 12.64], [2.1, 13.51, 11.6], [6.86, 6.82, 6.28], [3.74, 12.72, 8.59], [5.47, 2.2, 7.89], [12.02, 10.43, 8.68], [7.58, 10.07, 5.72], [2.4, 3.1, 12.71], [10.44, 13.22, 1.94], [4.16, 5.02, 10.32], [5.17, 8.71, 2.54], [1.23, 6.45, 7.83], [6.17, 9.06, 12.84], [7.61, 5.85, 11.63], [0.36, 12.82, 7.14], [2.07, 2.3, 9.21], [4.71, 3.2, 3.0], [2.63, 9.49, 8.38], [11.57, 6.46, 9.49], [10.96, 11.22, 5.48], [10.71, 7.73, 12.68], [0.63, 13.24, 3.59], [5.08, 1.47, 11.43], [13.63, 5.5, 12.01], [7.61, 10.83, 2.42], [7.97, 3.85, 1.81], [3.14, 4.59, 5.75], [0.14, 8.03, 1.14], [1.5, 4.75, 1.48], [8.73, 8.99, 10.11], [10.05, 12.75, 10.12], [0.03, 6.3, 4.56], [10.99, 1.13, 5.68], [1.37, 10.74, 0.47], [0.11, 9.1, 10.98], [11.4, 5.55, 1.78], [0.31, 9.48, 5.55], [12.83, 2.87, 3.21], [6.98, 12.9, 9.23], [8.25, 2.53, 10.32], [11.52, 2.2, 9.08], [7.37, 3.06, 5.17], [8.09, 13.03, 13.15], [5.19, 5.57, 0.55], [2.85, 1.3, 5.79], [2.93, 7.53, 12.98], [10.27, 8.07, 6.88], [5.36, 7.73, 9.63]]}}, "density": {"method": "The volume that VASP's r²SCAN+rVV10 gave after the learned potential's quench.", "known_error": "It was about 4% under the measured density in 32 chalcogenide glasses and films.", "g_per_cm3": 3.17}, "thermal_conductivity": {"method": "Calculated by the harmonic theory of Allen and Feldman, in r²SCAN+rVV10 without spin, by our plane-wave PAW DFT code. That relaxed the cell's atoms again at its volume, to 0.003 eV/Å, and found its force constants by perturbation theory, at 300 eV and Γ. They were interpolated to 4×4×4 wavevectors, with the long-ranged forces of the Born charges. A mode's diffusivity sums its couplings to the others by the heat flux, and we gave that sum's delta function a Gaussian's standard deviation of 0.58 meV, which is four spacings of the lower half of the modes. The modes have Bose–Einstein statistics, and the structure is frozen at every temperature. Anharmonicity, the long free paths of sound waves, any electrons' heat and a film's interfaces are left out.", "known_error": "It usually reads low, and it failed its check on changes. For about 35 chalcogenide glasses and films at room temperature, it gave a median of about 0.75 of the measured value, and 0.6 to 1.15 for eight in ten. Most bulk selenides read about 0.7, as did Ge₂Sb₂Te₅, the best-measured film, while one laboratory's films and two Te-rich glasses mostly read high. It followed the changes among bulk Ge–Ga–Se glasses, but among like tellurides it did worse than assuming none. Other temperatures are unchecked, and many such glasses soften or crystallise below 600 K.", "at_300_k_w_per_m_k": 0.23, "along_x_y_and_z_at_300_k_w_per_m_k": [0.23, 0.228, 0.231], "by_temperature_w_per_m_k": {"100 K": 0.184, "150 K": 0.207, "200 K": 0.219, "250 K": 0.225, "300 K": 0.23, "400 K": 0.234, "500 K": 0.236, "600 K": 0.237}}, "dielectric_response": {"method": "Perturbation theory in r²SCAN+rVV10 by our DFT code, on one shifted k-point, with the ions' part from the harmonic modes at Γ. One soft mode can dominate that part in a cell.", "known_error": "These weren't checked against measurements, and defect levels in a quenched cell's gap can inflate them. In 99 chalcogenide cells the electronic constant was a median 6% above that of a method in VASP, and the static one 9%.", "electronic_dielectric_constant": 6.78, "static_dielectric_constant": 15.7, "mean_born_charges_e": {"Ge": 2.44, "S": -1.7}}, "run_times": ["r²SCAN+rVV10 relaxation, perturbation theory with a field and Allen–Feldman sums in our DFT code (100 atoms): 481 s on 16 vCPUs (AMD EPYC)."]}